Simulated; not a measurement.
{"step": "ZnF* + H* → Zn* + HF*", "face": "Pt(111)", "about": "Part of a network of reactions for the thermal atomic layer deposition of Pt on itself. The slab was cut from the crystal at rev-vdW-DF2's lattice (a = 3.954 Å), and is 6.8 Å thick, with its lowest 50% of atoms held. In rev-vdW-DF2's tests of this slab with Cl, CO and an adatom, a finer k-mesh than the energies' moved an energy of adsorption by up to 0.02 eV (1.5%), a wider cell (where the site was the same) by 0.03 eV (1.7%), and more held layers by 0.04 eV (2.7%), where the percentages are of those energies' mean size.", "method": "Plane-wave PAW DFT in our DFT code. rev-vdW-DF2 made the structures and vibrations, from starts that learned potentials proposed, and r²SCAN+rVV10, optB88-vdW and RPBE are single points on those structures. optB88-vdW is close kin to rev-vdW-DF2, so their agreement shows little, and RPBE has no dispersion, so it binds large fragments too weakly. A star marks what is adsorbed. Each fragment is alone in its cell on a clean face, where a film that grows is crowded and rough. Energies are electronic, with no zero-point energy unless they say so. The slab is Pt76, with its lowest 38 atoms held, in a cell of 1.29 nm² by 22.5 Å, with a dipole correction. Its k-mesh is 2×2 shifted for structures and 3×3 shifted for energies, which are extrapolated from a Gaussian smearing of 0.2 eV. Each energy had a search for lower electronic states. rev-vdW-DF2's also tested for a magnet, and the other methods have spin only where it found one. Wavenumbers are with the slab held still, so by the reduced mass the stretch of a bond to one of its atoms is too low, by up to about half where that atom is much the lighter. Reactants and products are each at their lowest found, and apart, from runs that aren't among those timed here. Atoms count as bonded within 1.22 times the sum of their covalent radii plus 0.1 Å, and hollows of different stacking aren't told apart.", "search": "The learned potential PET-MAD began 18 scans and 40 guesses with the bonds half made, and refined the lowest. Another learned potential climbed from 32 copies of the lowest tops. DFT tried 2 of the lowest paths, and a lower one may exist. Moves between sites and conformers are taken to be faster than the step. One calculator jumped between all these structures, which is the likely cause of any warning on its trajectory's energy.", "known_errors": ["Against 15 barriers of small molecules on Ru, Rh, Ir and NiAl, derived from measurements (three are those of functionals that match molecular beams, one of them RPBE), the mean absolute error was 0.41 eV (46% of the mean size) in rev-vdW-DF2, 0.50 (55%) in r²SCAN+rVV10, 0.35 (39%) in optB88-vdW and 0.16 (18%) in RPBE. On average rev-vdW-DF2 put the 7 from the gas 0.56 eV (77%) too low, the 5 splittings on the surface 0.29 eV (31%) too low and the 3 recombinations 0.28 eV (22%) too high. In rev-vdW-DF2, 29 differences between them of over 0.2 eV (0.87 on average) were 58% off, and 86% had the right sign. So rev-vdW-DF2 missed our pass mark (0.2 eV and 25%, with differences under 50% off and 85% right in sign). RPBE met it. Trends between faces are barely tested. No measured case had a halogen, a precursor or a large ligand, or was on Mo or a silicide.", "In all 26 whole reactions that were checked against tabulated enthalpies (of metal halides, carbonyls and RuO₄), all four methods put the way from the gaseous precursor to the film too far uphill, by a mean 1.6 to 1.9 eV a molecule (47% to 57% of the mean size). Their spread doesn't show this error, and how it's shared among the steps is unknown.", "A random 162 steps were searched again on PET-MAD alone, about three times as hard and from another seed. In rev-vdW-DF2 its top was over 0.1 eV lower (about 14% of a typical barrier) in 24, and that much higher in 11. Only 10 of the lower ones were converged saddles that lead to the products, and those were at most 0.5 eV lower.", "As a test of the program alone, VASP made r²SCAN+rVV10 single points on the same structures for 1099 steps of smaller fragments without spin. Its barriers differed from our DFT code's by a mean 0.004 eV (0.6% of their mean size), and by at most 0.03."], "outcome": "On the lowest proposed path DFT couldn't converge this step's saddle, so the barrier is only an estimate, which may be too high or too low. The top is no stationary point: DFT relaxed it with its reacting coordinates held where PET-MAD's path was highest, and with springs on any other bond within the adsorbate that was about to part. ", "reaction_energy_eV": {"rev-vdW-DF2": 0.67, "r²SCAN+rVV10": 0.9, "optB88-vdW": 0.65, "RPBE": 0.66, "range": "0.25 eV, 35% of their mean size (0.25 eV without RPBE)", "signs": "agree"}, "in_rev-vdW-DF2": {"apart": {"ZnF*": "Zn to 3 Pt", "H*": "H to 3 Pt", "Zn*": "Zn to 3 Pt", "HF*": "no bond to the slab"}, "at_the_top": {"bonds_to_the_slab_Å": {"Zn1–Pt(s)": [2.52, 2.52, 2.53]}, "own_bonds_Å": {"F2–H3": 0.94}, "bader_charge_e": 0.47, "bader_charges_e": {"Zn1": 0.54, "F2": -0.72, "H3": 0.65}, "work_function_eV": {"clean": 5.95, "with_it": 5.92}, "d_band_centre_of_the_bonded_atoms_when_clean_eV": -2.18, "largest_move_of_a_slab_atom_Å": 0.08, "wavenumbers_cm-1": "106i 4i 20 95 97 98 137 183 3625", "structure_Å": "Zn1 0.00 0.00 1.91; F2 -2.89 3.28 3.18; H3 -3.00 3.31 2.24; Pt(s) 0.67 1.53 0.03; Pt(s) -1.67 -0.21 0.03; Pt(s) 1.01 -1.37 0.04"}}, "notes": ["In rev-vdW-DF2, r²SCAN+rVV10, optB88-vdW, RPBE the top lies below the reactants or the products, so the barrier is only the rise to the higher of those."], "run_times": ["a search for a fragment's poses with the learned potential PET-MAD (78 atoms): 100 s on 16 vCPUs (Intel Xeon).", "a search for a step's saddles with the learned potential PET-MAD (79 atoms): 2,489 s on 16 vCPUs (Intel Xeon).", "rev-vdW-DF2 search for a saddle and its ends in our DFT code, with the learned potential PET-MAD choosing the steps (79 atoms): 3,168 s on 16 vCPUs (Intel Xeon).", "rev-vdW-DF2 relaxation of a slab in our DFT code (76 atoms): 85 s on 16 vCPUs (Intel Xeon).", "rev-vdW-DF2 single point on a slab in our DFT code, with a search for lower electronic states, 3 runs (76 to 79 atoms): 46 to 879 s each on 16 vCPUs (AMD EPYC, Intel Xeon).", "r²SCAN+rVV10 single point on a slab in our DFT code, with a search for lower electronic states, 2 runs (76 to 79 atoms): 208 to 674 s each on 16 vCPUs (AMD EPYC, Intel Xeon).", "optB88-vdW single point on a slab in our DFT code, with a search for lower electronic states, 2 runs (76 to 79 atoms): 71 to 224 s each on 16 vCPUs (AMD EPYC, Intel Xeon).", "RPBE single point on a slab in our DFT code, with a search for lower electronic states, 2 runs (76 to 79 atoms): 64 to 78 s each on 16 vCPUs (AMD EPYC).", "searches for saddles and their ends with a learned potential, and not DFT (79 atoms): 40 s on one shared H100.", "rev-vdW-DF2 force constants of an adsorbate by finite differences in our DFT code (79 atoms): 347 s on 16 vCPUs (AMD EPYC)."]}